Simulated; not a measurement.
{"material": "amorphous SiO₂/largely crystalline HfO₂ with an oxide layer of 50% Ce and 50% Sc", "family": "dipole layers between amorphous silica and largely crystalline hafnia", "design": {"dopant": "Sc", "codopant": "Ce", "share": 50}, "added_cations_1e14_per_cm2": {"Ce": 3.63, "Sc": 3.63}, "method": "Learned potentials made this structure. NEP89 quenched the two films, and PET-MAD relaxed them, and then, with every mass set to 25 u, melted the middle of the stack at 5000 K, held it at 3200 K for 4.5 ps, cooled it to 1400 K in 9 ps and then to 100 K, and relaxed it. r²SCAN at 500 eV (PAW, Γ point, dipole correction) then relaxed it for up to 12 steps, towards 0.12 eV/Å. Atoms tagged 0 stayed where the potentials put them, and those tagged 2 moved as one body. The undoped stacks' and crystalline oxides' values were calculated beforehand in the DFT code, with the same PAW files. A threshold shift is the vacuum step of a blank, which is the same stack with a layer of HfO₂, less this stack's.", "check_against_measurements": "This method missed its check: for six elements, differences between mean shifts were 0.32 V off, where 0.25 was allowed and predicting no change gives 0.44. That supports a large change's direction, and not its size. The other quantities are unchecked. No measured shift was compared for Ce. Measured with Sc alone, in other stacks: −0.05 V for a whole film of its oxide, with fixed charge taken out (Adachi et al., ECS Transactions 11(4), 157, 2007).", "limits": "There is no silicon channel, gate metal or fixed charge, and the layer was put at the interface by hand. The potentials have no explicit long-range electrostatics. PET-MAD's energies favour large dipoles more than r²SCAN's do, so it probably exaggerates differences between layers. The slab's free faces can set its gap. The melt's height is fixed by an assumed volume for each oxide, which the added thickness mostly repeats.", "note": "This is one small glass. Its step scatters from glass to glass by 0.6 to 1.2 V, depending on the layer, so only the mean of many is a prediction. A state's shares are as the DFT code divides it among the atoms, and another division would give other shares.", "zero_of_the_shifts": "The blank only adds HfO₂ to HfO₂, which should shift nothing, yet its vacuum step lies 0.26 ± 0.05 V from that of the stack with no layer, for an unknown cause. So the zero of these shifts is unsure by about that much, and those from the blank were mostly more negative than the measured ones.", "threshold_shift_of_all_cells_V": {"mean": -0.417, "standard_error": 0.062, "cells": 126, "mean_from_the_stack_with_no_layer": -0.152}, "r2SCAN": {"vacuum_step_hafnia_less_silica_eV": -1.159, "slab_gap_eV": 1.547, "highest_filled_state_shares": {"Si": 0.0, "O": 0.95, "Hf": 0.05, "Sc": 0.0, "Ce": 0.0}, "lowest_empty_state_shares": {"Si": 0.0, "O": 0.03, "Hf": 0.0, "Sc": 0.0, "Ce": 0.96}, "threshold_shift_V": -0.983, "largest_force_left_eV_per_angstrom": 0.064, "dopants": {"Ce": {"effective_coordination_number": 5.01, "oxygen_bond_angstrom": 2.215, "share_of_its_oxygens_on_Si": 0.47, "share_of_its_oxygens_on_Hf": 0.29}, "Sc": {"effective_coordination_number": 4.57, "oxygen_bond_angstrom": 2.035, "share_of_its_oxygens_on_Si": 0.5, "share_of_its_oxygens_on_Hf": 0.25}}, "Si_O_Si_bridges": 41, "oxygens_on_one_Si": 14, "O_O_bonds": 0}, "structure_from_the_learned_potentials": {"cell_angstrom": [10.5, 10.5, 29.0], "elements": "Si Si O O O Si O Si Si O O Si O O Si O O O O O O Si O O Si Si Si Si O O O Si O O O O Si O Si O O O O O Si O O O Si O O Si O Si O O Si O O O Si O Si O O O O O Si O Si O Hf O Hf O O O O O O O O O Hf Hf Hf Hf O O O O O O O Hf Hf Hf O O O O O Hf Hf O O O O Hf O Hf O O O Hf O Hf Hf O Hf O O Hf O O O O Hf Hf Hf O Hf O O O O O Hf O Hf O O O O Sc O O Ce Ce O O Sc Ce Sc O O O O O O O O O Ce Sc", "tags": "1101001110111000010010110100001001100010000000110111110001011111001110111111111111212121212221121122212222212222121221221212122121211121211112221111111111111111111111", "positions_angstrom": [[0.477, 7.414, 16.584], [5.754, 7.548, 9.409], [6.332, 1.3, 5.112], [4.182, 10.232, 18.189], [5.314, 8.679, 8.319], [4.929, 1.329, 5.965], [4.295, 7.712, 18.215], [7.696, 3.792, 10.451], [10.393, 9.716, 14.894], [9.841, 3.925, 6.839], [6.334, 4.504, 10.949], [8.417, 1.278, 11.502], [9.83, 1.368, 10.693], [1.359, 10.039, 5.358], [8.41, 9.022, 7.306], [3.289, 8.158, 5.538], [5.456, 6.79, 6.335], [3.93, 3.53, 11.399], [3.045, 9.826, 7.551], [9.927, 9.384, 6.877], [4.492, 6.665, 9.914], [8.284, 3.799, 7.3], [1.399, 2.869, 11.349], [0.328, 6.135, 15.686], [10.483, 0.13, 6.003], [9.102, 7.726, 12.818], [7.74, 1.018, 5.886], [6.879, 6.454, 7.029], [4.402, 2.863, 6.045], [0.426, 1.409, 6.874], [1.686, 0.74, 9.861], [3.821, 6.833, 6.318], [3.861, 0.31, 5.275], [5.51, 3.344, 13.436], [4.33, 0.836, 14.987], [8.003, 7.577, 6.701], [0.567, 2.962, 7.265], [3.082, 6.84, 7.796], [0.704, 1.999, 10.177], [7.867, 2.301, 6.872], [8.279, 9.181, 8.898], [9.19, 0.723, 5.132], [6.716, 6.516, 8.649], [3.444, 5.372, 5.691], [4.472, 10.071, 8.324], [1.948, 3.514, 6.69], [7.405, 2.227, 10.672], [4.138, 10.386, 9.873], [2.856, 9.693, 5.921], [7.629, 7.557, 13.423], [8.902, 4.349, 11.402], [3.385, 5.794, 8.996], [6.542, 8.193, 10.632], [9.262, 4.777, 12.937], [8.104, 3.951, 8.892], [0.556, 2.949, 8.883], [3.469, 4.04, 6.641], [9.834, 0.656, 15.245], [7.447, 10.14, 6.668], [2.536, 6.291, 13.936], [5.229, 4.234, 12.118], [2.324, 9.114, 11.473], [2.778, 2.67, 12.156], [9.902, 6.291, 12.904], [3.98, 4.497, 8.146], [5.157, 0.792, 7.499], [2.271, 5.686, 10.133], [7.822, 10.297, 11.299], [2.785, 10.491, 10.779], [7.414, 4.981, 6.604], [7.986, 8.944, 10.478], [9.106, 8.049, 11.211], [7.628, 6.403, 19.698], [2.641, 4.242, 16.22], [7.648, 1.165, 19.788], [9.086, 3.573, 16.34], [6.106, 3.443, 16.423], [10.446, 7.333, 18.13], [10.428, 3.839, 13.625], [9.361, 0.024, 19.983], [5.69, 5.888, 15.371], [9.446, 2.53, 20.181], [2.36, 9.527, 23.88], [7.536, 7.805, 18.249], [2.358, 2.843, 22.354], [2.363, 3.807, 18.405], [5.857, 8.092, 22.36], [9.264, 9.083, 18.541], [4.108, 6.689, 21.874], [5.79, 2.576, 20.207], [9.359, 9.524, 23.885], [7.608, 9.211, 22.067], [2.357, 1.467, 23.827], [9.322, 7.835, 20.225], [4.188, 5.095, 18.124], [4.11, 0.178, 23.452], [2.514, 9.12, 18.544], [9.421, 3.7, 18.364], [2.358, 6.718, 23.83], [0.608, 9.211, 22.064], [0.611, 6.69, 21.873], [4.582, 8.246, 15.228], [0.608, 3.961, 22.062], [5.858, 2.844, 22.354], [7.609, 0.177, 23.453], [2.356, 4.276, 23.881], [7.607, 6.691, 21.874], [2.406, 5.278, 19.92], [4.107, 1.44, 21.87], [7.609, 5.427, 23.453], [0.611, 1.439, 21.869], [9.358, 2.843, 22.354], [9.299, 5.222, 19.921], [5.86, 4.272, 23.883], [2.434, 0.075, 20.014], [4.108, 5.427, 23.455], [7.61, 1.439, 21.87], [5.915, 9.12, 18.651], [0.609, 5.427, 23.452], [9.359, 6.714, 23.827], [0.643, 1.124, 19.737], [4.109, 3.961, 22.066], [2.31, 7.808, 20.072], [9.358, 8.093, 22.358], [0.667, 9.974, 18.333], [4.112, 9.214, 22.063], [9.358, 1.463, 23.823], [7.616, 2.565, 18.417], [2.36, 8.094, 22.357], [4.124, 1.224, 19.727], [0.609, 0.178, 23.45], [4.122, 2.534, 18.138], [4.165, 6.372, 19.777], [10.01, 8.7, 16.176], [5.858, 9.521, 23.888], [7.586, 10.274, 18.189], [9.359, 4.274, 23.881], [5.909, 5.28, 19.962], [5.908, 3.758, 18.5], [2.029, 7.894, 16.842], [0.546, 6.261, 19.778], [5.86, 1.461, 23.822], [7.609, 3.961, 22.064], [5.856, 6.712, 23.829], [5.851, 7.835, 20.242], [9.267, 2.422, 14.656], [5.872, 0.054, 20.06], [7.58, 5.092, 17.995], [4.409, 2.88, 15.239], [3.855, 6.521, 16.218], [3.126, 1.024, 12.065], [0.637, 4.897, 18.233], [1.427, 4.787, 14.65], [3.446, 9.76, 13.974], [7.461, 4.808, 15.884], [4.446, 8.315, 12.672], [2.639, 3.152, 13.691], [9.865, 8.932, 13.57], [2.403, 2.593, 20.159], [4.835, 5.754, 12.558], [8.504, 1.7, 13.022], [8.04, 4.586, 13.971], [1.509, 9.742, 14.736], [0.68, 2.411, 18.192], [2.913, 6.91, 11.894], [5.77, 7.174, 13.716]]}, "structure_after_r2SCAN": {"cell_angstrom": [10.5, 10.5, 29.0], "elements": "Si Si O O O Si O Si Si O O Si O O Si O O O O O O Si O O Si Si Si Si O O O Si O O O O Si O Si O O O O O Si O O O Si O O Si O Si O O Si O O O Si O Si O O O O O Si O Si O Hf O Hf O O O O O O O O O Hf Hf Hf Hf O O O O O O O Hf Hf Hf O O O O O Hf Hf O O O O Hf O Hf O O O Hf O Hf Hf O Hf O O Hf O O O O Hf Hf Hf O Hf O O O O O Hf O Hf O O O O Sc O O Ce Ce O O Sc Ce Sc O O O O O O O O O Ce Sc", "tags": "1101001110111000010010110100001001100010000000110111110001011111001110111111111111212121212221121122212222212222121221221212122121211121211112221111111111111111111111", "positions_angstrom": [[0.667, 7.346, 16.451], [5.78, 7.561, 9.412], [6.332, 1.3, 5.112], [4.418, 10.194, 18.038], [5.314, 8.679, 8.319], [4.929, 1.329, 5.965], [4.521, 7.68, 18.063], [7.791, 3.778, 10.452], [10.78, 9.633, 14.712], [9.841, 3.925, 6.839], [6.464, 4.542, 10.948], [8.464, 1.269, 11.547], [9.902, 1.41, 10.798], [1.359, 10.039, 5.358], [8.41, 9.022, 7.306], [3.289, 8.158, 5.538], [5.456, 6.79, 6.335], [4.068, 3.498, 11.333], [3.045, 9.826, 7.551], [9.927, 9.384, 6.877], [4.515, 6.675, 9.911], [8.284, 3.799, 7.3], [1.528, 2.89, 11.301], [0.423, 6.078, 15.558], [10.483, 0.13, 6.003], [9.308, 7.722, 12.721], [7.74, 1.018, 5.886], [6.879, 6.454, 7.029], [4.402, 2.863, 6.045], [0.426, 1.409, 6.874], [1.696, 0.719, 9.882], [3.821, 6.833, 6.318], [3.861, 0.31, 5.275], [5.665, 3.309, 13.367], [4.563, 0.859, 14.984], [8.003, 7.577, 6.701], [0.567, 2.962, 7.265], [3.082, 6.84, 7.796], [0.75, 2.014, 10.186], [7.867, 2.301, 6.872], [8.279, 9.181, 8.898], [9.19, 0.723, 5.132], [6.716, 6.516, 8.649], [3.444, 5.372, 5.691], [4.472, 10.071, 8.324], [1.948, 3.514, 6.69], [7.465, 2.221, 10.706], [4.174, 10.414, 9.868], [2.856, 9.693, 5.921], [7.863, 7.623, 13.401], [9.054, 4.306, 11.333], [3.407, 5.801, 8.996], [6.591, 8.182, 10.639], [9.433, 4.786, 12.844], [8.104, 3.951, 8.892], [0.556, 2.949, 8.883], [3.469, 4.04, 6.641], [10.352, 0.632, 15.005], [7.447, 10.14, 6.668], [2.719, 6.247, 13.974], [5.343, 4.217, 12.074], [2.446, 9.096, 11.47], [2.902, 2.672, 12.105], [10.109, 6.284, 12.76], [3.98, 4.497, 8.146], [5.157, 0.792, 7.499], [2.324, 5.684, 10.165], [7.899, 10.278, 11.323], [2.824, 10.49, 10.775], [7.414, 4.981, 6.604], [8.034, 8.936, 10.473], [9.193, 8.031, 11.118], [7.875, 6.357, 19.556], [2.836, 4.226, 16.134], [7.887, 1.108, 19.639], [9.318, 3.513, 16.202], [6.363, 3.419, 16.3], [10.607, 7.265, 17.978], [10.566, 3.815, 13.533], [9.6, -0.036, 19.844], [5.893, 5.831, 15.264], [9.697, 2.462, 20.028], [2.608, 9.448, 23.729], [7.774, 7.766, 18.103], [2.606, 2.764, 22.203], [2.598, 3.763, 18.291], [6.105, 8.013, 22.209], [9.497, 9.04, 18.404], [4.356, 6.61, 21.723], [6.031, 2.507, 20.053], [9.607, 9.445, 23.734], [7.855, 9.132, 21.916], [2.605, 1.388, 23.676], [9.568, 7.773, 20.08], [4.442, 5.062, 17.963], [4.358, 0.099, 23.301], [2.756, 9.07, 18.411], [9.668, 3.65, 18.244], [2.606, 6.639, 23.678], [0.856, 9.132, 21.913], [0.859, 6.611, 21.722], [4.895, 8.236, 15.096], [0.856, 3.882, 21.91], [6.106, 2.765, 22.203], [7.857, 0.098, 23.302], [2.604, 4.197, 23.73], [7.854, 6.612, 21.723], [2.658, 5.223, 19.778], [4.355, 1.361, 21.719], [7.856, 5.348, 23.302], [0.858, 1.36, 21.718], [9.606, 2.764, 22.203], [9.54, 5.162, 19.788], [6.107, 4.193, 23.732], [2.681, 0.006, 19.871], [4.356, 5.348, 23.304], [7.857, 1.36, 21.719], [6.156, 9.078, 18.498], [0.857, 5.348, 23.301], [9.606, 6.635, 23.676], [0.886, 1.055, 19.59], [4.356, 3.882, 21.915], [2.546, 7.744, 19.918], [9.606, 8.014, 22.207], [0.908, 9.917, 18.186], [4.359, 9.135, 21.912], [9.606, 1.384, 23.672], [7.862, 2.529, 18.285], [2.607, 8.015, 22.206], [4.368, 1.168, 19.575], [0.857, 0.099, 23.299], [4.369, 2.502, 17.985], [4.412, 6.322, 19.627], [10.288, 8.679, 16.0], [6.106, 9.442, 23.737], [7.83, 10.24, 18.031], [9.607, 4.195, 23.73], [6.154, 5.225, 19.824], [6.155, 3.717, 18.374], [2.23, 7.756, 16.759], [0.778, 6.213, 19.631], [6.107, 1.382, 23.67], [7.857, 3.882, 21.913], [6.103, 6.634, 23.678], [6.09, 7.776, 20.08], [9.522, 2.324, 14.57], [6.115, -0.009, 19.91], [7.833, 5.059, 17.865], [4.613, 2.918, 15.204], [4.071, 6.498, 16.099], [3.217, 1.027, 12.041], [0.878, 4.854, 18.099], [1.578, 4.728, 14.61], [3.839, 9.798, 13.867], [7.717, 4.798, 15.782], [4.628, 8.244, 12.569], [2.798, 3.158, 13.639], [10.177, 8.909, 13.388], [2.649, 2.52, 20.01], [4.92, 5.711, 12.545], [8.488, 1.667, 13.08], [8.186, 4.722, 13.848], [1.89, 9.504, 14.592], [0.925, 2.359, 18.051], [3.009, 6.902, 11.906], [6.001, 7.12, 13.617]]}, "run_times": ["melt and quench of 2 cells with the learned potential PET-MAD, 64 runs (166 atoms): 2,159 to 4,455 s each on 4 vCPUs (AMD EPYC, Intel Xeon).", "r²SCAN relaxation, 127 runs (166 atoms): 387 to 5,953 s each on 16 vCPUs (AMD EPYC, Intel Xeon).", "HSE06 single point, 4 runs (166 atoms): 468 to 1,099 s each on 16 vCPUs (AMD EPYC, Intel Xeon)."]}